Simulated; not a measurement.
{"material": "amorphous SiO₂/largely crystalline HfO₂ with an oxide layer of 50% Nb and 50% Sc, at 10.9×10¹⁴ cations/cm²", "family": "thinner and thicker dipole layers between amorphous silica and largely crystalline hafnia", "design": {"dopant": "Nb", "codopant": "Sc", "share": 50, "cations": 12}, "added_cations_1e14_per_cm2": {"Nb": 5.44, "Sc": 5.44}, "method": "Learned potentials made this structure. NEP89 quenched the two films, and PET-MAD relaxed them, and then, with every mass set to 25 u, melted the middle of the stack at 5000 K, held it at 3200 K for 4.5 ps, cooled it to 1400 K in 9 ps and then to 100 K, and relaxed it. r²SCAN at 500 eV (PAW, Γ point, dipole correction) then relaxed it for up to 12 steps, towards 0.12 eV/Å. Atoms tagged 0 stayed where the potentials put them, and those tagged 2 moved as one body. The undoped stacks' and crystalline oxides' values were calculated beforehand in the DFT code, with the same PAW files. A threshold shift is the vacuum step of a blank, which is the same stack with a layer of HfO₂, less this stack's. The blank's layer has as many cations as this one. What HSE06 adds to the blank is taken from a blank with eight. No cell was tested for whether bonds still join the silica to the hafnia.", "check_against_measurements": "At this dose the method failed its check. With La, Al and Y, mean shifts from the blank were 0.37 V off, where predicting no shift gives 0.29, though the three came out in the measured order. From the stack with no layer, which wasn't the check's zero, they were 0.20 V off. The measured values were interpolated or scaled from other doses, and the other elements and quantities are unchecked at this one. No measured shift was compared for Nb. Measured with Sc alone, in other stacks: −0.05 V for a whole film of its oxide, with fixed charge taken out (Adachi et al., ECS Transactions 11(4), 157, 2007).", "limits": "There is no silicon channel, gate metal or fixed charge, and the layer was put at the interface by hand. The potentials have no explicit long-range electrostatics. PET-MAD's energies favour large dipoles more than r²SCAN's do, so it probably exaggerates differences between layers. The slab's free faces can set its gap. The melt's height is fixed by an assumed volume for each oxide, which the added thickness mostly repeats.", "note": "This is one small glass. Its step scatters from glass to glass by 0.6 to 1.2 V, depending on the layer, so only the mean of many is a prediction. A state's shares are as the DFT code divides it among the atoms, and another division would give other shares.", "zero_of_the_shifts": "The blank only adds HfO₂ to HfO₂, which should shift nothing, yet its vacuum step lies 0.41 ± 0.05 V from that of the stack with no layer, for an unknown cause. So the zero of these shifts is unsure by about that much, and those from the blank were mostly more negative than the measured ones. This layer's mean shift is negative from the blank and positive from the stack with no layer, so the calculation doesn't show which way it moves a threshold.", "threshold_shift_of_all_cells_V": {"mean": -0.199, "standard_error": 0.065, "cells": 128, "mean_from_the_stack_with_no_layer": 0.211}, "r2SCAN": {"vacuum_step_hafnia_less_silica_eV": -0.78, "slab_gap_eV": 3.31, "highest_filled_state_shares": {"O": 0.95, "Si": 0.0, "Hf": 0.04, "Nb": 0.0, "Sc": 0.0}, "lowest_empty_state_shares": {"O": 0.32, "Si": 0.01, "Hf": 0.03, "Nb": 0.62, "Sc": 0.02}, "threshold_shift_V": -0.976, "largest_force_left_eV_per_angstrom": 0.119, "dopants": {"Nb": {"effective_coordination_number": 4.57, "oxygen_bond_angstrom": 1.919, "share_of_its_oxygens_on_Si": 0.21, "share_of_its_oxygens_on_Hf": 0.46}, "Sc": {"effective_coordination_number": 5.01, "oxygen_bond_angstrom": 2.078, "share_of_its_oxygens_on_Si": 0.37, "share_of_its_oxygens_on_Hf": 0.44}}, "Si_O_Si_bridges": 41, "oxygens_on_one_Si": 14, "O_O_bonds": 0}, "structure_from_the_learned_potentials": {"cell_angstrom": [10.5, 10.5, 31.0], "elements": "O Si O Si O O O O O O Si O Si O O O O Si O Si O O O Si O O Si O O O O Si Si Si O O Si O Si O O O O O O O Si Si Si O Si O Si Si O Si O O O O Si O Si Si O O O O O O Si O O Hf O O Hf Hf Hf Hf O Hf O O Hf O Hf Hf Hf Hf O Hf O O O Hf O O Hf Hf O O O O O O O O O O O Hf Hf O O O O O Hf O Hf Hf O Hf Hf O O O Hf O O O O O O O Hf O O O O O O O Nb Sc O Sc O O O O Sc Nb O O Sc O Nb Sc O Nb O O O O O Sc O Nb O O O O O O O O O Nb", "tags": "011100111010010010100100011001100000111000110001110100000111101111111011211212222112122221111221122112222122121211212221211211122221121111121211111111111111111111111111111111111111", "positions_angstrom": [[3.092, 1.121, 7.798], [0.177, 8.739, 11.522], [5.192, 5.83, 10.203], [5.758, 9.063, 11.024], [2.183, 6.984, 6.006], [3.866, 6.94, 8.047], [1.792, 2.117, 9.886], [10.07, 8.125, 10.156], [0.076, 2.058, 12.14], [9.058, 6.115, 8.716], [2.836, 9.764, 10.956], [5.565, 9.463, 7.639], [1.804, 0.98, 8.763], [0.227, 5.783, 10.686], [3.583, 2.873, 5.983], [0.832, 9.074, 6.645], [8.428, 1.522, 10.715], [8.568, 6.41, 7.205], [2.036, 10.126, 9.603], [7.041, 9.083, 8.201], [3.903, 4.361, 8.28], [5.937, 10.313, 12.038], [1.005, 6.893, 8.318], [4.42, 4.039, 6.766], [9.868, 6.897, 6.316], [4.069, 5.887, 12.738], [3.353, 3.813, 17.017], [9.535, 0.22, 5.637], [8.294, 2.97, 8.266], [10.22, 10.248, 11.335], [5.902, 7.71, 11.896], [8.001, 0.454, 6.169], [0.483, 0.132, 6.371], [3.167, 1.306, 6.192], [6.786, 10.088, 5.432], [8.024, 4.979, 6.582], [1.677, 5.522, 11.335], [6.527, 5.286, 12.459], [6.888, 3.796, 12.027], [7.524, 7.674, 7.447], [7.779, 2.079, 5.991], [0.487, 0.898, 7.818], [6.854, 9.015, 9.807], [7.795, 3.128, 13.2], [7.997, 10.326, 7.699], [5.934, 3.531, 6.973], [3.774, 6.914, 6.402], [8.591, 2.915, 9.84], [0.8, 2.843, 10.922], [4.223, 9.087, 10.491], [7.532, 3.424, 6.915], [1.168, 5.389, 15.138], [3.947, 5.738, 9.154], [5.308, 9.598, 6.042], [4.627, 8.132, 5.691], [0.841, 7.464, 6.794], [4.285, 0.281, 5.625], [7.605, 3.93, 10.597], [1.808, 8.711, 11.668], [10.053, 8.115, 12.902], [9.383, 0.963, 11.924], [4.343, 5.45, 5.938], [10.35, 6.716, 9.443], [5.345, 6.195, 11.817], [10.125, 3.38, 9.962], [10.386, 7.759, 15.35], [1.755, 3.934, 11.619], [2.71, 5.931, 10.192], [8.675, 0.347, 13.281], [1.712, 0.873, 5.56], [8.575, 3.587, 14.582], [5.53, 2.89, 11.796], [3.771, 3.114, 23.562], [6.593, 8.456, 20.159], [10.483, 1.303, 21.783], [8.971, 8.36, 25.516], [1.087, 8.303, 19.364], [10.268, 3.109, 25.144], [2.357, 8.362, 24.044], [5.02, 3.11, 25.146], [6.492, 10.11, 23.754], [6.577, 1.387, 20.241], [0.257, 2.931, 19.899], [9.02, 6.608, 23.559], [9.358, 10.049, 21.508], [8.971, 1.362, 25.516], [10.268, 6.609, 25.144], [10.269, 10.108, 25.145], [7.605, 1.359, 24.041], [3.737, 6.648, 17.947], [2.705, 8.385, 21.972], [4.075, 3.177, 21.43], [5.545, 3.15, 19.929], [9.02, 10.108, 23.559], [3.722, 8.362, 25.52], [6.667, 4.852, 20.167], [8.973, 5.19, 14.285], [3.722, 4.866, 25.52], [2.356, 4.862, 24.045], [3.886, 6.696, 21.428], [2.697, 2.754, 19.991], [0.912, 4.86, 25.567], [3.722, 1.363, 25.519], [8.972, 4.861, 25.517], [1.243, 6.611, 23.756], [8.07, 3.122, 19.923], [9.022, 3.11, 23.558], [6.165, 8.359, 25.564], [8.104, 7.006, 16.576], [6.493, 3.109, 23.756], [7.994, 10.178, 20.038], [5.019, 10.109, 25.146], [8.947, 10.3, 18.18], [5.13, 5.011, 21.538], [6.164, 1.359, 25.567], [7.962, 6.735, 19.924], [1.242, 3.11, 23.757], [1.243, 10.112, 23.756], [7.606, 4.859, 24.041], [7.871, 1.405, 21.889], [2.355, 1.361, 24.045], [9.386, 6.597, 21.428], [10.461, 8.348, 21.29], [7.605, 8.36, 24.041], [3.939, 10.044, 21.421], [2.633, 4.813, 21.814], [5.065, 1.377, 21.67], [3.771, 10.111, 23.561], [5.019, 6.609, 25.145], [6.492, 6.609, 23.754], [3.771, 6.612, 23.56], [7.887, 4.875, 21.835], [7.902, 8.397, 21.876], [0.914, 8.36, 25.568], [7.445, 4.972, 18.263], [2.556, 1.265, 21.96], [9.374, 3.12, 21.467], [9.827, 4.816, 17.472], [10.437, 4.864, 21.605], [0.914, 1.359, 25.568], [2.565, 6.717, 19.91], [6.164, 4.858, 25.566], [2.445, 10.169, 19.954], [2.323, 7.978, 17.792], [10.498, 6.305, 14.178], [6.094, 1.777, 16.414], [7.63, 3.16, 15.868], [3.003, 5.061, 14.175], [7.239, 1.397, 18.1], [0.516, 0.026, 14.867], [3.716, 5.168, 16.081], [2.109, 2.925, 16.521], [6.74, 10.306, 13.836], [4.337, 1.858, 12.82], [3.324, 3.086, 13.659], [5.448, 1.46, 14.226], [8.585, 3.176, 17.861], [1.524, 6.144, 12.83], [8.934, 6.295, 18.072], [1.474, 4.756, 20.076], [0.037, 6.361, 19.553], [9.638, 9.384, 14.642], [7.512, 8.589, 14.448], [4.658, 2.853, 17.064], [7.15, 8.919, 18.126], [8.745, 9.885, 16.191], [5.242, 6.756, 19.499], [0.6, 1.849, 15.93], [9.972, 2.855, 14.768], [1.411, 1.345, 20.394], [6.09, 10.234, 15.865], [9.864, 1.538, 17.475], [3.009, 4.74, 18.362], [9.848, 8.379, 18.26], [3.186, 0.54, 11.95], [5.176, 8.31, 21.598], [5.174, 7.528, 16.666], [0.022, 10.441, 19.622], [5.431, 10.153, 19.917], [6.73, 8.447, 16.335]]}, "structure_after_r2SCAN": {"cell_angstrom": [10.5, 10.5, 31.0], "elements": "O Si O Si O O O O O O Si O Si O O O O Si O Si O O O Si O O Si O O O O Si Si Si O O Si O Si O O O O O O O Si Si Si O Si O Si Si O Si O O O O Si O Si Si O O O O O O Si O O Hf O O Hf Hf Hf Hf O Hf O O Hf O Hf Hf Hf Hf O Hf O O O Hf O O Hf Hf O O O O O O O O O O O Hf Hf O O O O O Hf O Hf Hf O Hf Hf O O O Hf O O O O O O O Hf O O O O O O O Nb Sc O Sc O O O O Sc Nb O O Sc O Nb Sc O Nb O O O O O Sc O Nb O O O O O O O O O Nb", "tags": "011100111010010010100100011001100000111000110001110100000111101111111011211212222112122221111221122112222122121211212221211211122221121111121211111111111111111111111111111111111111", "positions_angstrom": [[3.092, 1.121, 7.798], [0.237, 8.756, 11.444], [5.22, 5.83, 10.169], [5.781, 9.051, 11.001], [2.183, 6.984, 6.006], [3.866, 6.94, 8.047], [1.842, 2.118, 9.876], [10.069, 8.171, 10.093], [0.128, 2.122, 12.09], [9.058, 6.115, 8.716], [2.888, 9.739, 10.896], [5.565, 9.463, 7.639], [1.804, 0.98, 8.763], [0.245, 5.84, 10.707], [3.583, 2.873, 5.983], [0.832, 9.074, 6.645], [8.52, 1.538, 10.651], [8.568, 6.41, 7.205], [2.06, 10.111, 9.561], [7.041, 9.083, 8.201], [3.903, 4.361, 8.28], [5.979, 10.326, 11.979], [1.005, 6.893, 8.318], [4.42, 4.039, 6.766], [9.868, 6.897, 6.316], [4.096, 5.845, 12.658], [3.642, 3.835, 16.891], [9.535, 0.22, 5.637], [8.294, 2.97, 8.266], [10.352, 10.292, 11.301], [5.904, 7.718, 11.906], [8.001, 0.454, 6.169], [0.483, 0.132, 6.371], [3.167, 1.306, 6.192], [6.786, 10.088, 5.432], [8.024, 4.979, 6.582], [1.71, 5.566, 11.325], [6.582, 5.305, 12.432], [6.974, 3.823, 11.999], [7.524, 7.674, 7.447], [7.779, 2.079, 5.991], [0.487, 0.898, 7.818], [6.89, 8.987, 9.802], [7.918, 3.163, 13.14], [7.997, 10.326, 7.699], [5.934, 3.531, 6.973], [3.774, 6.914, 6.402], [8.668, 2.952, 9.815], [0.862, 2.892, 10.879], [4.268, 9.058, 10.421], [7.532, 3.424, 6.915], [1.302, 5.388, 15.114], [3.947, 5.738, 9.154], [5.308, 9.598, 6.042], [4.627, 8.132, 5.691], [0.841, 7.464, 6.794], [4.285, 0.281, 5.625], [7.717, 3.981, 10.586], [1.866, 8.666, 11.585], [10.122, 8.127, 12.818], [9.478, 0.999, 11.861], [4.343, 5.45, 5.938], [10.346, 6.731, 9.439], [5.386, 6.187, 11.783], [10.205, 3.423, 9.888], [10.699, 7.875, 15.251], [1.809, 3.98, 11.578], [2.721, 5.972, 10.171], [8.774, 0.394, 13.208], [1.712, 0.873, 5.56], [8.746, 3.627, 14.488], [5.648, 2.88, 11.751], [4.248, 3.167, 23.397], [7.009, 8.494, 20.028], [10.957, 1.352, 21.634], [9.449, 8.413, 25.351], [1.487, 8.366, 19.191], [10.746, 3.162, 24.98], [2.834, 8.414, 23.879], [5.498, 3.162, 24.981], [6.969, 10.162, 23.589], [7.001, 1.429, 20.103], [0.696, 2.984, 19.754], [9.498, 6.662, 23.394], [9.798, 10.111, 21.34], [9.448, 1.415, 25.351], [10.745, 6.662, 24.979], [10.747, 10.161, 24.98], [8.082, 1.412, 23.876], [4.073, 6.675, 17.812], [3.151, 8.44, 21.804], [4.505, 3.215, 21.262], [5.964, 3.195, 19.78], [9.498, 10.161, 23.394], [4.2, 8.415, 25.355], [7.076, 4.896, 20.036], [9.105, 5.231, 14.221], [4.199, 4.919, 25.355], [2.833, 4.916, 23.88], [4.318, 6.74, 21.258], [3.146, 2.759, 19.804], [1.39, 4.913, 25.402], [4.199, 1.416, 25.354], [9.449, 4.914, 25.352], [1.72, 6.664, 23.59], [8.488, 3.164, 19.764], [9.499, 3.163, 23.393], [6.642, 8.412, 25.399], [8.478, 7.038, 16.423], [6.971, 3.162, 23.591], [8.399, 10.213, 19.892], [5.497, 10.162, 24.98], [9.313, 10.341, 18.032], [5.568, 5.053, 21.402], [6.641, 1.412, 25.402], [8.368, 6.776, 19.774], [1.72, 3.163, 23.592], [1.72, 10.164, 23.591], [8.084, 4.912, 23.876], [8.353, 1.451, 21.718], [2.832, 1.414, 23.88], [9.818, 6.657, 21.266], [10.901, 8.406, 21.117], [8.082, 8.413, 23.876], [4.368, 10.088, 21.26], [3.075, 4.86, 21.628], [5.52, 1.426, 21.529], [4.248, 10.164, 23.396], [5.496, 6.662, 24.98], [6.969, 6.662, 23.589], [4.249, 6.665, 23.395], [8.341, 4.923, 21.672], [8.364, 8.444, 21.715], [1.391, 8.413, 25.403], [7.798, 5.027, 18.114], [3.018, 1.325, 21.79], [9.813, 3.174, 21.301], [10.166, 4.844, 17.348], [10.875, 4.926, 21.442], [1.391, 1.412, 25.404], [2.956, 6.794, 19.75], [6.641, 4.911, 25.402], [2.857, 10.216, 19.793], [2.687, 8.017, 17.601], [10.645, 6.341, 14.174], [6.354, 1.761, 16.34], [7.839, 3.181, 15.783], [3.094, 4.978, 14.115], [7.574, 1.417, 17.974], [0.727, 0.122, 14.636], [3.98, 5.168, 15.924], [2.397, 2.98, 16.34], [6.877, 10.288, 13.754], [4.478, 1.779, 12.74], [3.436, 3.006, 13.536], [5.582, 1.424, 14.165], [8.882, 3.225, 17.702], [1.599, 6.176, 12.818], [9.308, 6.344, 17.934], [1.866, 4.813, 19.924], [0.428, 6.42, 19.379], [9.87, 9.44, 14.499], [7.755, 8.607, 14.334], [4.932, 2.872, 16.984], [7.522, 8.922, 18.003], [9.0, 9.922, 16.055], [5.615, 6.782, 19.37], [0.869, 1.912, 15.737], [10.156, 2.914, 14.653], [1.845, 1.395, 20.233], [6.367, 10.226, 15.795], [10.178, 1.582, 17.296], [3.308, 4.776, 18.221], [10.232, 8.444, 18.105], [3.256, 0.495, 11.89], [5.616, 8.35, 21.459], [5.517, 7.507, 16.549], [0.424, 10.516, 19.453], [5.843, 10.194, 19.776], [7.06, 8.445, 16.227]]}, "run_times": ["melt and quench of 2 cells with the learned potential PET-MAD, 64 runs (180 atoms): 2,268 to 5,567 s each on 4 vCPUs (AMD EPYC, Intel Xeon).", "r²SCAN relaxation, 128 runs (180 atoms): 93 to 1,139 s each on 16 vCPUs (AMD EPYC, Intel Xeon).", "HSE06 single point, 4 runs (180 atoms): 490 to 1,133 s each on 16 vCPUs (AMD EPYC, Intel Xeon)."]}